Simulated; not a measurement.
{"formula": "BaIrGa", "space_group": "P4/nmm", "property": "orbital make-up of the electronic states", "method": {"name": "r²SCAN+rVV10, with Löwdin's projections of the states", "program": "our DFT code", "known_error": "In our tests on 61 crystals, our DFT code and VASP agreed within 0.05 eV on a centre and 1 point on a share nine times in ten, but another choice of orbitals often changes a share by 10 to 60% of itself, and typically moves a centre by 0.1 eV, or by 0.3 for an early metal's d and 0.7 for a metal's p."}, "notes": ["Our DFT code projects the states on free atoms' orbitals, made orthogonal by Löwdin's method, and our own script averages over energy, so counts and shares are approximate.", "A shell's centre is the mean energy of the middle 80% of its filled states, over all its element's atoms, and its marks are the means around their 10% and 90% points. Its count includes its share of the bonds, so a formally empty shell has one too.", "Energies are from the Fermi level, and states are counted down to −12 eV, or −17 for Ba 5p, Ga 4s and Ga 4p. A shell may have gaps between its marks, so its centre is a mean and needn't be a level. Weight in a distant band can pull a mark far out, and the centre too.", "Densities of states are of both spins, and are converged to about 5%, except beside narrow peaks and in dips. Those at the Fermi level are averaged over about 0.1 eV, so beside a steep edge they take in its tail.", "The rest of the states lies in shells that aren't named, such as most elements' outer s, or in no orbital, as between the atoms. Most metals' empty p shells aren't projected on, so their neighbours' counts and shares take in part of that weight.", "The empty d shell of Ba is projected on for the shares, and not for the counts.", "The d shell of Ba is wide enough to take in part of the neighbours' states, so its weight at the Fermi level can be too high.", "These states are calculated without spin–orbit coupling, which would split Ba 5p and Ir 5d."], "caution": "The crystal's structure or ground state is in some doubt; see the notes after the results.", "values": {"filled_shells": {"Ba 5p": {"electrons_per_atom": 5.9, "centre_eV": -13.78, "lower_mark_eV": -14.1, "upper_mark_eV": -13.2}, "Ir 5d": {"electrons_per_atom": 8.2, "centre_eV": -2.46, "lower_mark_eV": -4.5, "upper_mark_eV": -1.0}, "Ga 4s": {"electrons_per_atom": 1.4, "centre_eV": -6.33, "lower_mark_eV": -8.1, "upper_mark_eV": -1.3}, "Ga 4p": {"electrons_per_atom": 2.5, "centre_eV": -2.52, "lower_mark_eV": -6.9, "upper_mark_eV": -0.5}}, "states_at_the_fermi_level_per_eV_per_atom": 0.09, "mean_states_per_eV_per_atom_in_ranges_from_the_fermi_level": {"−1.5 to 0 eV": 0.7, "−0.3 to 0 eV": 0.2, "0 to 0.3 eV": 0.25, "0 to 1.5 eV": 0.63}, "shares_at_the_fermi_level_percent": {"Ba 5d": 48, "Ga 4p": 20, "Ir 5d": 18, "Ga 4s": 1, "the rest": 13}, "states_at_the_fermi_level_per_eV_per_atom_of_its_element": {"Ba 5d": 0.13, "Ir 5d": 0.048, "Ga 4s": 0.002, "Ga 4p": 0.054}}, "structure": {"origin_choice": 2, "cell": {"a": 4.424, "c": 8.009}, "sites": [["Ba", "2c", 0.25, 0.25, 0.3036], ["Ir", "2a", 0.75, 0.25, 0], ["Ga", "2c", 0.25, 0.25, 0.8497]], "relaxed_in": "r²SCAN+rVV10", "starting_structure": "a calculated one from the Alexandria database"}, "ground_state": {"method": "r²SCAN+rVV10", "program": "our DFT code", "energy_above_hull_meV_per_atom": 1, "magnetic_order": "none"}, "notes_on_the_results": {"notes": ["Within 1.5 eV of the Fermi level the density of states, per eV and atom and averaged over about 0.1 eV, is highest (1.03) at −0.65 eV. Within 1.5 eV of the Fermi level it is lowest (0.070) at −0.05 eV.", "The remaining notes are on the crystal's structure and ground state.", "The ground state's bands, in r²SCAN+rVV10, touch or overlap only slightly, and that functional can close a real gap.", "Spin–orbit coupling takes the ground state's density of states at the Fermi level from 0.09 to 0.19 per eV per atom."]}, "run_times": {"this_property": ["Our DFT code, r²SCAN+rVV10 single point with density of states, 2 runs (6 atoms, 320 k-points, 1,800-point k-mesh for the density of states): 11 to 14 s each on 16 vCPUs (AMD EPYC).", "Of these, the runs added for the analysis of the shells (methods run: r²SCAN+rVV10) used 2.9 vCPU-minutes.", "Of these, the runs added for the analysis of the Fermi level (methods run: r²SCAN+rVV10) used 3.7 vCPU-minutes.", "A calculation may also rest on runs that weren't added for it."]}}